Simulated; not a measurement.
{"formula": "MgCoP4O12", "space_group": "C2/c", "property": "band gap", "method": {"name": "HSE06, without phonons or spin–orbit coupling", "program": "dft", "known_error": "In our tests on 44 magnetic insulators of 3d metals, HSE06 missed the measured gap, mostly an edge of absorption, by 0.7 eV on average, and was usually too wide."}, "notes": ["Excitations within a partly filled d shell can absorb light far below this gap.", "Coordinates of k are in the reciprocal axes of the conventional cell.", "The remaining notes are on the crystal's structure and ground state.", "r²SCAN+U can choose the wrong magnetic order, or give one to a crystal that really has none."], "structure": {"cell": {"a": 11.768, "b": 8.267, "c": 10.023, "beta": 119.01}, "sites": [["Mg", "4e", 0, 0.552, 0.25], ["Co", "4c", 0.25, 0.25, 0], ["P", "8f", 0.0093, 0.2389, 0.4778], ["P", "8f", 0.1972, 0.0097, 0.6958], ["O", "8f", 0.0292, 0.3803, 0.4033], ["O", "8f", 0.0465, 0.2608, 0.9158], ["O", "8f", 0.0766, 0.108, 0.1495], ["O", "8f", 0.1447, 0.146, 0.5664], ["O", "8f", 0.1995, 0.421, 0.8225], ["O", "8f", 0.2326, 0.0777, 0.8466]], "relaxed_in": "r²SCAN+U (U = 2.3 eV on Co)", "starting_structure": "a calculated one from the Materials Project"}, "values": {"band_gap_eV": 4.97, "gap_type": "direct", "valence_top_at": "zone-boundary point k = (1, 0, 0)", "conduction_bottom_at": "zone-boundary point k = (1, 0, 0)", "least_direct_gap_eV": 4.97, "sizes_of_the_largest_moments_within_atomic_spheres_μB": {"Co": 2.64}}, "ground_state": {"method": "r²SCAN+U", "program": "dft", "energy_above_hull_meV_per_atom": 0, "band_gap_eV": 3.83, "magnetic_order": "antiferromagnetic"}, "notes_on_the_results": {"notes": ["The conduction bands are as low at the zone-boundary point k = (0.5, 0.5, −0.5), to within 0.01 eV."]}, "run_times": {"this_property": ["HSE06 single point with band energies (36 atoms, 16 k-points, bands at 3 k-points, spin-polarised): 2.1 min on 16 vCPUs (AMD EPYC)."]}}